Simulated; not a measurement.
{"material": "amorphous Ta₂O₅", "defect": "N in place of O", "method": "These results are calculated by density functional theory, in the hybrid HSE06 unless a key names another functional. The film is modelled by 6 periodic cells, with no surface, which were chosen from 8 for a low energy and a wide gap. First the learned potential PET-MAD-S 1.6 quenched them from the melt at about 70 K/ps, with springs to keep hot anions from pairing. r²SCAN then aged each by keeping whichever of over 100 local disturbances lowered it, and r²SCAN+rVV10 relaxed it to zero stress. Plain r²SCAN then relaxed its atoms once more. Each site is a random O atom of a cell. The film only relaxes about the defect, and isn't melted or annealed with it, so an impurity that was there during growth may be bonded otherwise. Our plane-wave PAW DFT code relaxed each charge at fixed volume and spin, first in r²SCAN (500 eV) from distorted starts and from the neighbouring charges' structures, and then in HSE06 (450 eV) from the best of those, at Γ. Spin–orbit coupling and zero-point motion are left out. Charged cells have Kumagai and Oba's correction, and vertical levels that of Gake et al., both in our own code, with the film's dielectric constants from perturbation theory in r²SCAN, at Γ in one to three of its cells.", "known_error": "In our tests, mostly on vacancies, H and main-group guests in oxides and nitrides, a site's thermodynamic level in HSE06 moved by 0.05 eV in VASP at the same structures (root mean square), by 0.2 in a cell four times as large, and by 0.2 with 60% more starts, which moved a mean of six sites by 0.1. Most hardly moved, and a few by 1 eV or more. Those starts moved HSE06's vertical levels by 0.4 eV, and formation energies in both HSE06 and r²SCAN by 0.2, apart from two sites in Si₃N₄. Where we compared them, HSE06's gaps of such cells lay from about 1.5 eV under measured ones (SiO₂ and AlN) to about 1 over (Nb₂O₅), so whether a level near an edge is in a real film's gap isn't settled.", "check_against_measurements": "In HSE06, eleven vertical levels in amorphous oxides were 0.9 eV from measured absorption, photoemission and detrapping energies (root mean square), which misses our bar of 0.6, though an absorption also has the attraction that these leave out. The error in a change was 1.2 eV, against 2.1 for predicting none. HSE06's thermodynamic levels in two silicate glasses failed against redox potentials in melts: under 80% of pairs were in order, and changes were worse than predicting none. A melt compensates each charge and these cells don't, and the errors follow the defect's charge, by about 1 eV for each unit.", "definitions": "A level is the Fermi level at which two relaxed charges are equal in energy, whatever barrier lies between them. A vertical level keeps the atoms of its first charge, and has no attraction between electron and hole. Each method's edges are its own highest filled and lowest empty levels of the same cell with nothing added. They can be tail states, and they and the film's own traps can lie on the miscoordinated atoms that a fast quench leaves. U is the level at which a charge gains an electron less that at which it loses one. It is given only at sites where every carrier is on or beside the defect, so its mean needn't be the difference of the mean levels. A carrier counts as spread if under about half of it lies in a sphere of 15 atoms' volume. So small a cell can't hold a shallow, hydrogen-like state. A state with no unpaired electron is spin-restricted. Each method has its own state of each charge, which is the lowest that it found, except that one with a spread carrier has to be 0.7 eV lower to count, and one with a carrier trapped elsewhere 0.5 eV. Charges that weren't tried can be lower, as the film itself can trap further carriers. A bond is any contact within 0.45 Å of the covalent radii's sum that no third atom bridges at over 80°. Formation energies have the Fermi level at the method's own valence edge, and exchange atoms with N₂ molecules and O₂ molecules. They leave out what the glass itself gained, where undoing the defect shows a gain. An atom's spin or share is that in its Voronoi cell.", "charges_tried": ["+1", "0", "−1"], "site": "6 of 6", "place_angstrom": [10.67, 11.43, 1.7], "bonds_of_the_O_that_was_there_in_r2scan": "Ta at 1.86, Ta at 2.12, Ta at 2.25 Å", "the_host_cells_atoms_by_number_of_bonds_in_r2scan": {"O": {"2": 54, "3": 21}, "Ta": {"4": 1, "5": 9, "6": 18, "7": 2}}, "structure_before_relaxing_made_from_the_r2scan_host": {"lattice_angstrom": [[11.771, -0.259, -0.158], [-0.258, 11.714, 0.072], [-0.147, 0.063, 10.835]], "positions_angstrom": {"O1": [6.88, 5.65, 2.78], "O2": [3.8, 0.93, 8.19], "O3": [10.75, 1.14, 3.87], "O4": [6.19, 8.53, 7.12], "O5": [8.62, 11.17, 3.33], "O6": [0.07, 5.25, 7.31], "O7": [11.25, 5.93, 4.68], "O8": [5.7, 2.17, 9.89], "O9": [7.59, 6.25, 7.73], "O10": [4.79, 5.9, 7.98], "O11": [0.36, 3.97, 9.86], "O12": [8.88, 4.71, 0.42], "O13": [8.34, 9.63, 6.53], "O14": [4.68, 4.22, 3.54], "O15": [10.03, 8.7, 3.91], "O16": [6.92, 3.32, 1.42], "O17": [3.72, 3.0, 0.75], "O18": [0.02, 7.33, 10.18], "O19": [7.99, 8.76, 2.0], "O20": [2.47, 4.02, 6.28], "O21": [2.38, 10.32, 9.46], "O22": [5.54, 10.63, 3.24], "O23": [1.29, 1.76, 7.26], "O24": [2.24, 11.01, 6.67], "O25": [1.93, 5.25, 3.95], "O26": [4.18, 1.75, 5.39], "O27": [5.2, 10.63, 8.81], "O28": [0.22, 9.36, 5.98], "O29": [8.71, 3.28, 3.51], "O30": [5.91, 9.42, 0.52], "O31": [2.63, 3.12, 8.89], "O32": [11.24, 0.87, 9.79], "O33": [4.19, 6.58, 5.5], "O34": [7.0, 7.18, 4.82], "O35": [6.95, 1.12, 4.34], "O36": [3.32, 9.97, 1.47], "O37": [2.08, 2.46, 3.25], "O38": [4.24, 0.28, 0.14], "O39": [1.94, 1.11, 10.06], "O40": [7.75, 3.27, 7.35], "O41": [1.88, 0.48, 1.67], "O42": [-0.07, 3.37, 5.35], "O43": [5.27, 11.01, 6.23], "O44": [9.28, 1.61, 5.73], "O45": [8.77, 1.92, 9.84], "O46": [9.37, 9.86, 0.3], "O47": [9.12, 7.62, 10.1], "O48": [10.74, 8.2, 1.55], "O49": [4.25, 6.86, 3.08], "O50": [7.81, 0.35, 7.66], "O51": [9.7, 5.87, 2.59], "O52": [6.9, 6.97, 10.6], "O53": [10.74, 9.3, 8.57], "O54": [1.86, 6.74, 6.01], "O55": [1.03, 7.52, 3.08], "O56": [8.87, 1.57, 1.63], "O57": [0.51, 10.06, 0.28], "O58": [6.21, 4.84, 5.71], "O59": [0.43, 10.75, 3.52], "O60": [9.99, 5.4, 8.98], "O61": [2.64, 8.86, 4.65], "O62": [4.86, 3.24, 7.58], "O63": [4.79, 1.31, 2.74], "O64": [1.16, 0.84, 4.98], "O65": [9.68, 7.58, 6.49], "O66": [11.65, 2.16, 1.5], "O67": [6.76, 0.35, 0.83], "O68": [10.55, 11.29, 6.5], "O69": [6.91, 4.48, 9.39], "O70": [3.49, 8.67, 7.61], "O71": [2.02, 6.32, 8.67], "O72": [3.15, 11.3, 4.21], "O73": [10.78, 2.15, 7.67], "O74": [7.52, 9.66, 9.23], "Ta75": [7.51, 8.73, 10.9], "Ta76": [8.28, 4.61, 2.24], "Ta77": [7.33, 2.0, 0.21], "Ta78": [5.55, 5.86, 4.2], "Ta79": [9.51, 9.79, 2.37], "Ta80": [8.82, 1.89, 7.7], "Ta81": [6.67, 10.31, 7.66], "Ta82": [0.74, 2.27, 9.05], "Ta83": [7.74, 7.66, 6.42], "Ta84": [3.79, 2.84, 2.63], "Ta85": [1.61, 10.39, 4.97], "Ta86": [8.26, 5.8, 9.72], "Ta87": [5.14, 0.19, 4.53], "Ta88": [2.67, 7.04, 4.08], "Ta89": [10.46, 1.18, 0.57], "Ta90": [0.7, 1.01, 3.05], "Ta91": [11.39, 1.3, 5.82], "Ta92": [3.27, 2.45, 6.86], "Ta93": [0.82, 4.99, 5.5], "Ta94": [3.26, 6.86, 7.36], "Ta95": [0.15, 5.69, 9.08], "Ta96": [8.71, 1.35, 3.82], "Ta97": [3.45, 10.6, 8.03], "Ta98": [10.39, 9.36, 6.75], "Ta99": [3.81, 2.0, 9.96], "Ta100": [5.1, 10.8, 1.44], "Ta101": [10.8, 8.6, 10.43], "Ta102": [10.94, 7.14, 3.25], "Ta103": [6.14, 4.61, 7.6], "Ta104": [2.13, 10.98, 0.42], "N105": [10.67, 11.43, 1.7]}}, "gap_in_hse06_ev": 4.88, "gap_in_r2scan_ev": 3.79, "levels": [{"charges": "+1/0", "above_valence_edge_in_hse06_ev": 2.9, "below_conduction_edge_in_hse06_ev": 1.98, "above_valence_edge_in_r2scan_ev": 2.0}, {"charges": "0/−1", "above_valence_edge_in_hse06_ev": 1.69, "below_conduction_edge_in_hse06_ev": 3.19, "above_valence_edge_in_r2scan_ev": 1.0}, {"charges": "+1/−1", "above_valence_edge_in_hse06_ev": 2.29, "below_conduction_edge_in_hse06_ev": 2.58, "above_valence_edge_in_r2scan_ev": 1.5}], "vertical_levels": [{"from_charge": "0", "to_charge": "+1", "above_valence_edge_in_hse06_ev": -0.11, "below_conduction_edge_in_hse06_ev": 4.99, "notes_on_hse06": ["Here it lies within the valence band."]}, {"from_charge": "0", "to_charge": "−1", "above_valence_edge_in_hse06_ev": 3.03, "below_conduction_edge_in_hse06_ev": 1.85}, {"from_charge": "−1", "to_charge": "0", "above_valence_edge_in_hse06_ev": 0.41, "below_conduction_edge_in_hse06_ev": 4.47}], "u_by_charge_in_hse06_ev": {"0": -1.2}, "states_in_hse06": [{"charge": "+1", "unpaired_electrons": 0, "carriers": "on or beside the defect", "lowest_of_the_charges_tried_at_fermi_levels": "below 2.29 eV", "formation_energy_in_hse06_ev": 1.99, "formation_energy_in_r2scan_ev": 2.8, "correction_included_in_hse06_ev": 0.06, "bonds_of_the_added_N": "O at 1.39, Ta at 1.91, Ta at 2.08 Å", "new_bonds_between_anions": ["O46–N105 at 1.39 Å"], "other_minima": [{"uncorrected_energy_over_this_in_hse06_ev": 0.24, "unpaired_electrons": 0}], "unpaired_electrons_tried_in_either_method": [0, 2], "starts": {"HSE06": 2, "r²SCAN": 17}, "largest_force_ev_per_angstrom": 0.042, "relaxed_positions_of_atoms_that_moved_over_0.15_angstrom": {"O5": [8.81, 11.17, 3.56], "O7": [11.26, 5.78, 4.54], "O12": [8.74, 4.51, 0.34], "O15": [10.06, 8.33, 3.96], "O16": [6.79, 3.28, 1.51], "O18": [0.13, 7.17, 10.29], "O19": [8.32, 8.96, 1.88], "O24": [2.18, 10.84, 6.61], "O37": [2.08, 2.6, 3.16], "O39": [1.91, 1.14, 10.2], "O41": [1.85, 0.27, 1.87], "O42": [0.08, 3.33, 5.4], "O46": [9.61, 9.95, -0.13], "O51": [9.77, 5.7, 2.33], "O52": [7.03, 6.96, 10.74], "O53": [10.98, 9.15, 8.57], "O55": [1.05, 7.25, 2.86], "O59": [-0.09, 10.82, 3.49], "O61": [2.33, 8.9, 4.37], "O63": [4.75, 1.46, 2.89], "O66": [11.51, 1.72, 1.45], "Ta79": [9.82, 9.83, 2.78], "Ta84": [3.85, 2.99, 2.62], "Ta85": [1.45, 10.44, 4.9], "Ta89": [10.23, 0.93, 0.36], "Ta90": [0.77, 1.21, 3.06], "Ta101": [10.95, 8.47, 10.44], "Ta102": [10.98, 6.92, 3.07], "N105": [9.87, 10.8, 0.94]}}, {"charge": "0", "unpaired_electrons": 1, "carriers": "on or beside the defect", "formation_energy_in_hse06_ev": 4.88, "formation_energy_in_r2scan_ev": 4.8, "bonds_of_the_added_N": "Ta at 1.95, Ta at 2.15, Ta at 2.26 Å", "atoms_with_most_spin": [{"atom": "N105", "spin": 0.81}], "other_minima": [{"uncorrected_energy_over_this_in_hse06_ev": 1.13, "unpaired_electrons": 1}], "unpaired_electrons_tried_in_either_method": [1], "starts": {"HSE06": 2, "r²SCAN": 19}, "largest_force_ev_per_angstrom": 0.031, "relaxed_positions_of_atoms_that_moved_over_0.15_angstrom": {"Ta89": [10.46, 1.35, 0.57]}}, {"charge": "−1", "unpaired_electrons": 0, "lowest_of_the_charges_tried_at_fermi_levels": "above 2.29 eV", "formation_energy_in_hse06_ev": 6.57, "formation_energy_in_r2scan_ev": 5.79, "correction_included_in_hse06_ev": 0.02, "bonds_of_the_added_N": "Ta at 1.82, Ta at 1.99, Ta at 2.19 Å", "unpaired_electrons_tried_in_either_method": [0], "starts": {"HSE06": 1, "r²SCAN": 9}, "largest_force_ev_per_angstrom": 0.039, "relaxed_positions_of_atoms_that_moved_over_0.15_angstrom": {"O3": [10.7, 1.31, 3.83], "O4": [6.33, 8.54, 7.55], "O5": [8.75, 11.18, 3.49], "O6": [-0.07, 5.34, 7.05], "O7": [11.48, 5.75, 4.25], "O11": [0.41, 3.93, 9.67], "O12": [8.82, 4.39, 0.39], "O13": [8.32, 9.69, 6.74], "O15": [10.46, 8.35, 3.24], "O16": [6.68, 3.29, 1.43], "O18": [0.09, 7.48, 9.26], "O19": [8.15, 9.02, 2.16], "O22": [5.38, 10.62, 3.16], "O24": [2.12, 10.89, 6.62], "O25": [2.19, 5.21, 3.91], "O29": [8.42, 3.24, 3.59], "O30": [6.05, 9.22, 0.59], "O32": [11.14, 0.99, 9.75], "O34": [6.92, 7.33, 4.98], "O35": [6.9, 0.92, 4.42], "O36": [3.37, 9.79, 1.29], "O41": [1.79, 0.21, 1.74], "O43": [4.95, 10.94, 6.28], "O46": [9.77, 9.42, 0.53], "O47": [9.03, 7.7, 9.72], "O48": [11.05, 6.94, 0.74], "O49": [4.35, 7.0, 3.08], "O51": [9.65, 5.56, 2.54], "O52": [7.37, 6.81, 11.18], "O53": [10.75, 9.54, 8.6], "O55": [1.29, 7.26, 2.65], "O57": [0.62, 9.67, 0.34], "O59": [-0.08, 10.79, 3.55], "O60": [10.03, 5.26, 9.09], "O61": [2.3, 8.89, 4.42], "O63": [4.74, 1.45, 2.92], "O64": [1.08, 0.81, 4.85], "O65": [9.65, 7.7, 6.39], "O66": [11.69, 2.34, 1.49], "O69": [6.85, 4.62, 9.43], "O71": [2.09, 6.06, 8.51], "O74": [7.68, 9.96, 9.65], "Ta75": [7.75, 8.66, 11.19], "Ta76": [8.15, 4.51, 2.22], "Ta79": [9.85, 10.05, 2.48], "Ta81": [6.8, 10.31, 8.09], "Ta85": [1.38, 10.45, 4.91], "Ta87": [4.99, 0.13, 4.56], "Ta89": [10.41, 1.43, 0.54], "Ta90": [0.59, 1.11, 2.88], "Ta93": [0.96, 5.0, 5.37], "Ta95": [0.17, 5.65, 8.8], "Ta97": [3.48, 10.61, 7.88], "Ta100": [5.13, 10.62, 1.35], "Ta101": [10.88, 8.37, 10.23], "Ta102": [11.16, 6.76, 2.66], "Ta104": [2.1, 10.82, 0.36], "N105": [10.59, 11.63, 1.52]}}]}